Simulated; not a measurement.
{"formula": "ScC", "space_group": "Pnma", "property": "plasma frequency and Fermi velocity", "method": {"name": "r²SCAN", "program": "The DFT code and BoltzTraP2 26.3.1", "known_error": "In our tests on 28 metals, its plasma frequencies missed the measured ones by 13% in the median and were mostly too high, most of all in the magnets Fe and FeSn, at 1.7 and 2.6 times the measured."}, "notes": ["BoltzTraP2 interpolated the bands from 8640 irreducible k-points. The sums over the Fermi surface are at 300 K, without spin–orbit coupling. The plasma frequency is Drude's, unscreened. All electrons are taken to have one mean free path λ, which isn't calculated. Correlations that make electrons heavier are left out."], "values": {"plasma_frequency_eV": 1.86, "rms_fermi_velocity_1e5_m_per_s": 2.49, "resistivity_times_mean_free_path_1e-16_ohm_m2": 38.6, "lowest_plasma_frequency_eV": 1.43, "highest_plasma_frequency_eV": 2.29, "resistivity_times_mean_free_path_along_best_axis_1e-16_ohm_m2": 26.2, "resistivity_times_mean_free_path_along_worst_axis_1e-16_ohm_m2": 58.4}, "structure": {"cell": {"a": 6.002, "b": 4.715, "c": 7.026}, "sites": [["Sc", "4c", 0.0654, 0.25, 0.1437], ["Sc", "4c", 0.1074, 0.25, 0.5991], ["C", "8d", 0.2492, 0.0833, 0.8793]], "relaxed_in": "r²SCAN", "starting_structure": "a calculated one from the Alexandria database"}, "ground_state": {"method": "r²SCAN", "program": "dft", "energy_above_hull_meV_per_atom": 8, "magnetic_order": "none"}, "notes_on_the_results": {"notes": ["The plasma frequency is 2.29 eV along b, 1.76 along a and 1.43 along c, with a root mean square of 1.86.", "The resistivity times λ is 26.2 × 10⁻¹⁶ Ω m² along b, 44.8 along a and 58.4 along c, with a harmonic mean of 38.6."]}, "run_times": {"this_property": ["r²SCAN single point with band energies, 17 runs (16 atoms, 240 k-points): from 8 s (bands at 75 k-points) to 46 s (bands at 1,440 k-points) on 16 vCPUs (AMD EPYC), summing to 7.1 min.", "BoltzTraP2, band interpolation and Boltzmann transport, 4 runs (16 atoms, 6 bands): from 2 s (180 irreducible k-points) to 10 s (1,176 irreducible k-points) on 4 vCPUs (AMD EPYC), summing to 19 s.", "BoltzTraP2, band interpolation and Boltzmann transport, 2 runs (16 atoms, 6 bands): 37 s (3,186 irreducible k-points) and 4.3 min (8,640 irreducible k-points) on 32 vCPUs (AMD EPYC).", "Together these used 4.5 vCPU-hours."]}}